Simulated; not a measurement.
{"formula": "CoIr3", "space_group": "I4/mmm", "property": "electric field gradients and quadrupole couplings", "method": {"name": "r²SCAN", "program": "dft", "known_error": "These runs use the DFT code's usual PAW data, as the ground state did."}, "notes": ["The gradients are for atoms at rest. Vzz is the tensor's principal value of largest size. A coupling is the size of eQVzz/h, for the isotope's tabulated quadrupole moment Q (Stone, IAEA, INDC(NDS)-0833, 2021). A site's number counts its element's sites in the structure's order.", "Spin–orbit coupling is left out, which can move the gradients at and beside Ir. In our tests it moved some heavy elements' by next to nothing, and Bi's in Bi₂Se₃ by over half.", "The gradients are those of the magnetic state, whose order, uneven filling of the orbitals or slight distortion can give a site a gradient or an asymmetry that the structure's symmetry forbids. Where it makes a site's atoms differ, the largest is given. An NQR line leaves out the hyperfine field of that order, which would split it.", "The remaining notes are on the crystal's structure and ground state.", "r²SCAN puts the magnetic metals Cr, Fe and Co too low in energy beside many of their compounds, so one that has been made can seem unstable, most of all where that element is among its competing phases.", "A non-collinear magnetic order, of which none was calculated, may be lower.", "r²SCAN can give a metal moments that are too large, or that the real one lacks, and can choose the wrong order."], "caution": "Some of these results are doubtful; see the notes after them.", "values": {"sites": {"Co": {"Vzz_1e21_V_per_m2": 5.32, "asymmetry": 0.0, "isotope": "59Co", "quadrupole_coupling_size_MHz": 54.0, "highest_NQR_line_MHz": 11.6}, "Ir1": {"Vzz_1e21_V_per_m2": -5.2, "asymmetry": 0.0, "Vzz_axis": "along c", "isotope": "191Ir", "quadrupole_coupling_size_MHz": 103, "highest_NQR_line_MHz": 51.3}, "Ir2": {"Vzz_1e21_V_per_m2": 3.49, "asymmetry": 0.0, "Vzz_axis": "along c", "isotope": "191Ir", "quadrupole_coupling_size_MHz": 68.9, "highest_NQR_line_MHz": 34.4}}}, "structure": {"cell": {"a": 3.804, "c": 7.494}, "sites": [["Co", "2a", 0, 0, 0], ["Ir", "2b", 0, 0, 0.5], ["Ir", "4d", 0, 0.5, 0.25]], "relaxed_in": "r²SCAN", "starting_structure": "a calculated one from the Alexandria database"}, "ground_state": {"method": "r²SCAN", "program": "dft", "energy_above_hull_meV_per_atom": 3, "magnetic_order": "ferromagnetic"}, "notes_on_the_results": {"notes": ["By Löwdin's projections in the DFT code, Ir1's d orbitals hold 7.91 electrons, and dxy + dx²−y² − (dxz + dyz)/2 − dz² is +0.07, with z along the axis of Vzz; Ir2's d orbitals hold 7.93 electrons, and dxy + dx²−y² − (dxz + dyz)/2 − dz² is −0.02, with z along the axis of Vzz. These counts move charge from anions to cations, so they compare only between sites with like neighbours, and to about 0.03 electron. A positive imbalance makes Vzz more positive, but uneven p orbitals, which aren't counted, often outweigh it.", "The gradient at Ir1 and Ir2 is less sure than the known error says.", "At Co, a coarser mesh of k-points may change the gradient by up to a quarter, or by 0.04 × 10²¹ V/m² where it is small.", "The remaining notes are on the crystal's structure and ground state.", "Learned potentials relaxed some other structures of this formula and put them higher, and DFT didn't calculate them, so one may still be lower."]}, "run_times": {"this_property": ["r²SCAN single point with electric field gradients (4 atoms, 18,000 k-points, spin-polarised): 52 s on 16 vCPUs (Intel Xeon).", "r²SCAN single point with electric field gradients on a coarser k-mesh as a check (4 atoms, 7,776 k-points, spin-polarised): 91 s on 4 vCPUs (Intel Xeon).", "r²SCAN single point, with its SCF unconverged (4 atoms, 4,800 k-points, spin-polarised): 5.1 min on 4 vCPUs (AMD EPYC).", "r²SCAN single point (4 atoms, 4,800 k-points, spin-polarised): 1.7 min on 16 vCPUs (AMD EPYC).", "Together these used 67 vCPU-minutes."]}}